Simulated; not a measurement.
{"formula": "Ti3Se4", "space_group": "P6_3/m", "property": "relaxed structure and formation energy", "method": {"name": "r²SCAN", "program": "dft", "known_error": "On compounds other than oxides and halides in our tests, it missed measured formation enthalpies by 0.06 eV per atom and volumes by 1.6% on average. Its competing phases and elements may have used any of our builds. Put on one zero, their energies agreed within 0.13 meV per atom in nine of ten, but about one magnetic run in fifty ended in another state."}, "notes": ["A learned potential took the relaxation's first steps, and DFT finished it. No distortion of lower symmetry was looked for, except any that an order of spins or orbitals brings, so the crystal may be unstable against one.", "The hull is built from a list of measured and predicted phases of these elements, in the same method. Most of those were relaxed by a learned potential and then loosely by DFT, which in a few left the potential's cell as it was.", "In our tests the cohesive energies of 22 transition metals missed by 0.4 eV per atom on average, and a compound carries its elements' errors in proportion.", "The states at the Fermi level are averaged over about 0.1 eV.", "A label such as Se1 counts that element's sites, in the structure's order.", "The formation energy is relative to ω-Ti (lower in r²SCAN than its usual form) and trigonal Se.", "Without a U, r²SCAN can turn an insulating sulfide or selenide with moments into a metal, as r²SCAN did GaV₄S₈ in our tests, though most such metals had no gap in HSE06 either."], "caution": "Some of these results are doubtful; see the notes after them.", "values": {"formation_energy_eV_per_atom": -1.367, "energy_above_hull_meV_per_atom": 0, "cohesive_energy_eV_per_atom": 4.82, "band_gap_eV": 0.0, "states_at_fermi_level_per_eV_per_atom": 0.38, "unenhanced_sommerfeld_coefficient_mJ_per_K2_per_mol_of_atoms": 0.9, "density_g_per_cm3": 5.0, "volume_Å3_per_atom": 21.81, "magnetic_order": "ferrimagnetic", "kind_of_order_is_decided_in_this_method": false, "net_moment_μB_per_formula_unit": 0.05, "dimensions_of_bonding": 3, "is_polar": false, "nearest_neighbours_Å": {"Ti–Se": 2.55}, "neighbours": {"Ti": "6 Se at 2.55 to 2.67 Å and 4 Ti (2 at 3.21 and 2 at 3.31 Å) [TiSe₆ octahedron, angles 82 to 102°]", "Se1": "6 Ti at 2.63 Å", "Se2": "4 Ti (2 at 2.55, 1 at 2.56 and 1 at 2.67 Å)"}, "lowest_mixture_of_other_formulas": [{"formula": "Ti2Se3", "space_group": "P2_1/m", "share_of_atoms": 0.714, "formation_energy_eV_per_atom": -1.359, "structure_is_from": "OQMD"}, {"formula": "TiSe", "space_group": "P-6m2", "share_of_atoms": 0.286, "formation_energy_eV_per_atom": -1.281, "structure_is_by_analogy": true}], "energy_above_that_mixture_meV_per_atom": -31}, "measured": ["Measured on Ti3Se4 (C2/m): band gap 0 eV (metallic, no gap)."], "structure": {"cell": {"a": 9.889, "c": 3.606}, "sites": [["Ti", "6h", 0.4881, 0.1279, 0.25], ["Se", "2c", "1/3", "2/3", 0.25], ["Se", "6h", 0.3506, 0.3018, 0.25]], "relaxed_in": "r²SCAN", "before_relaxation": {"source": "a calculated one from the Materials Project", "space_group": "P6_3/m", "cell": {"a": 9.901, "c": 3.576}, "sites": [["Ti", "6h", 0.489, 0.1312, 0.25], ["Se", "2c", "1/3", "2/3", 0.25], ["Se", "6h", 0.3519, 0.3031, 0.25]]}}, "notes_on_the_results": {"notes": ["Another order lies about as low in the rougher runs, and the net moment is small, so the kind of order isn't decided.", "Through its 6 Se, Ti shares faces with 2 Ti, edges with 4 Ti, and corners with 8 Ti (Ti–Se–Ti 128 to 137°).", "Another structure of this formula, one from the Materials Project in space group C2/m, lies 12 meV per atom above the crystal.", "The relaxed crystal is itself among the listed phases, one from the Materials Project, and the Materials Project or the COD lists a sample in its space group.", "Only some starts reach its moments, and DFT often gives such a metal moments that the real one lacks, so this one's may not be real.", "In its magnetic order, a distortion strains the crystal by up to 0.3% and shifts atoms by up to 0.02 Å, which is averaged out in the structure that is given."]}, "run_times": {"relaxation_and_ground_state": ["r²SCAN single point, 4 runs (14 atoms): from 13 s (192 k-points, light settings) to 36 s (63 k-points, spin-polarised) on 4 vCPUs, summing to 89 s.", "r²SCAN single point, 14 runs: from 10 s (14 atoms, 350 k-points) to 84 s (14 atoms, 176 k-points, spin-polarised, light settings) on 16 vCPUs, summing to 8.6 min.", "r²SCAN relaxation, 3 runs (14 atoms): from 10 s (176 k-points, 5 steps) to 6.0 min (350 k-points, spin-polarised, 14 steps) on 16 vCPUs (AMD EPYC), summing to 7.5 min.", "r²SCAN single point with band energies (14 atoms, 350 k-points, bands at 212 k-points, spin-polarised): 55 s on 16 vCPUs (AMD EPYC).", "Together these used 4.6 vCPU-hours."]}}